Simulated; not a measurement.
{"formula": "Pd2Ga", "space_group": "Pnma", "property": "relaxed structure and ground state", "method": {"name": "B3LYP", "program": "dft", "in_general": "The crystal is relaxed with density functional theory in a plane-wave PAW code, using B3LYP, a hybrid functional that was fitted to molecules, with a fifth of exact exchange, with spin. DFT starts from a learned potential's guess (PET-MAD or PET-OMat) where that lies near the starting structure, and from the starting structure too where the guess goes far. A few collinear magnetic orders are tried wherever a moment survives, and the relaxation keeps the starting symmetry unless such an order lowers it. All this is at 0 K, for perfectly ordered crystals, without zero-point energy, spin–orbit coupling, a Hubbard U or long-range dispersion forces. Here r²SCAN relaxes each crystal first and searches its magnetic orders. B3LYP then relaxes it again on a coarser k-mesh, and its energy is corrected to the usual mesh by the change that r²SCAN shows between the two. In HSE06, where we tested it, that leaves an error of about 2 meV per atom in an insulator, and up to 20 in a metal. Where both functionals give a crystal no moments and a gap of over 0.15 eV, and r²SCAN shows that the coarser mesh displaces its structure, that is corrected in the same way."}, "notes": ["B3LYP began from r²SCAN's result, and ran on a coarser k-mesh. Its energy is corrected to the usual mesh by the change that r²SCAN shows between the two, which in a metal leaves it uncertain by 5 to 20 meV per atom."], "values": {"volume_Å3_per_atom": 15.58, "density_g_per_cm3": 10.04, "formation_energy_eV_per_atom": -0.703, "band_gap_eV": 0.0, "magnetic_order": "none"}, "structure": {"cell": {"a": 5.82, "b": 4.077, "c": 7.878}, "sites": [["Pd", "4c", 0.04, 0.25, 0.1959], ["Pd", "4c", 0.1574, 0.25, 0.5661], ["Ga", "4c", 0.2194, 0.25, 0.8876]], "relaxed_in": "B3LYP", "starting_structure": "a measured one from the Crystallography Open Database", "before_relaxation": {"space_group": "Pnma", "cell": {"a": 5.483, "b": 4.056, "c": 7.786}, "sites": [["Pd", "4c", 0.0429, 0.25, 0.2106], ["Pd", "4c", 0.1651, 0.25, 0.5666], ["Ga", "4c", 0.2016, 0.25, 0.8932]]}}, "measured": ["Measured at 295 K: a = 5.483 Å, b = 4.056 Å and c = 7.786 Å (Kovnir et al., Zeitschrift für Kristallographie - New Crystal Structures 223, 7, 2008; COD 8102983). The relaxed volume is 8.0% larger. In the measured cell, the relaxed fractional coordinates put every atom within 0.12 Å of its measured place."], "notes_on_the_results": {"notes": ["Relaxed Pd₂Ga: space group Pnma, 12 atoms in the primitive cell, 15.58 Å³ per atom, 10.04 g/cm³", "Neighbours: Pd1 has 5 Ga (2 at 2.62, 1 at 2.64 and 2 at 2.90 Å) and 8 Pd at 2.88 to 3.04 Å. Pd2 has 5 Ga (4 at 2.56 to 2.58 and 1 at 3.29 Å) and 8 Pd at 2.88 to 3.04 Å. Ga has 10 Pd (9 at 2.56 to 2.90 and 1 at 3.29 Å). The shortest Ga–Ga distance is 3.63 Å.", "Formation energy: −0.703 eV per atom, from fcc Pd (space group Fm-3m, ferromagnetic in the lowest state that our search found in B3LYP, unlike the real metal) and α-Ga (space group Cmce).", "Magnetism: no moments. No lower state with moments came from a search in r²SCAN, or from a start with high spins in B3LYP.", "r²SCAN had relaxed the crystal to 14.60 Å³ per atom.", "Band gap (B3LYP): none, so it is a metal."]}, "run_times": {"this_calculation": ["r²SCAN single point, 6 runs (12 atoms): from 8 s (200 k-points, light settings) to 19 s (490 k-points) on 4 vCPUs (AMD EPYC), summing to 71 s.", "r²SCAN single point (12 atoms, 490 k-points): 8 s on 16 vCPUs (AMD EPYC).", "r²SCAN relaxation, 2 runs (12 atoms, 5 steps): 16 s (210 k-points) and 22 s (490 k-points) on 16 vCPUs (Intel Xeon).", "B3LYP single point, 3 runs (12 atoms, 90 k-points): from 2.4 min (spin-polarised) to 2.8 min on 16 vCPUs (AMD EPYC), summing to 7.7 min.", "B3LYP relaxation (12 atoms, 90 k-points, 7 steps): 12 min on 16 vCPUs (AMD EPYC).", "Together these used 5.5 vCPU-hours."]}}